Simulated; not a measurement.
{"formula": "Sr2ZnSbAs", "space_group": "Cmc2_1", "property": "band gap under pressure", "method": {"name": "r²SCAN+rVV10, from cells of slightly less and more volume with the shape and atoms relaxed, at 0 K", "program": "dft", "known_error": "In our tests of r²SCAN on nine mostly stiff crystals without moments, the gap's dE/d ln V was on average 1.0 eV from the measured one and its dE/dP 7 meV per GPa, though a soft crystal's error per GPa can be many times that."}, "notes": ["The slopes leave out spin–orbit coupling, which can change them."], "caution": "Some of these results are doubtful; see the notes after them.", "structure": {"cell": {"a": 4.413, "b": 18.489, "c": 7.269}, "sites": [["Sr", "4a", 0, 0.0122, 0], ["Sr", "4a", 0, 0.1946, 0.2498], ["Zn", "4a", 0, 0.3747, 0.0809], ["Sb", "4a", 0, 0.1657, 0.7495], ["As", "4a", 0, 0.4281, 0.7752]], "relaxed_in": "r²SCAN+rVV10", "starting_structure": "a calculated one from the Open Quantum Materials Database"}, "values": {"gap_slope_with_pressure_meV_per_GPa": -20.9, "gap_slope_with_log_volume_eV": 0.81, "least_direct_gap_slope_with_log_volume_eV": 0.62, "hydrostatic_bulk_modulus_GPa": 38.9}, "ground_state": {"method": "r²SCAN+rVV10", "program": "dft", "energy_above_hull_meV_per_atom": 2, "band_gap_eV": 0.42, "band_gap_with_spin_orbit_eV": 0.37, "magnetic_order": "none"}, "notes_on_the_results": {"notes": ["With 2% less and more volume (steps of 0.02 in ln V), and the shape and atoms relaxed, the pressure changes by +0.81 and −0.75 GPa, which is a bulk modulus of 38.9 GPa. Each 1% of volume changes a by 0.19%, b by 0.34% and c by 0.47%.", "The r²SCAN+rVV10 gap changes by −16 meV when squeezed and by +17 meV when stretched, so dE/d ln V is 0.81 eV and dE/dP is −20.9 meV per GPa.", "The least direct gap changes by −15 meV when squeezed and by +10 meV when stretched, so its dE/d ln V is 0.62 eV and its dE/dP is −15.9 meV per GPa.", "A slope of under 1 eV in the volume is within the method's error, so even its sign is unsure.", "The remaining notes are on the crystal's structure and ground state.", "The crystal's relaxation moved far from the starting structure.", "In r²SCAN+rVV10, a gap as narrow as this crystal's is often half the real one, or less."]}, "run_times": {"this_property": ["r²SCAN+rVV10 relaxation in a fixed cell, 6 runs (10 atoms, 120 k-points): from 16 s (2 steps) to 27 s (5 steps) on 16 vCPUs, summing to 1.9 min.", "r²SCAN+rVV10 single point with band energies, 3 runs (10 atoms, 120 k-points, bands at 32 k-points): 7 to 10 s each on 16 vCPUs (AMD EPYC), summing to 27 s.", "Together these used 38 vCPU-minutes."]}}